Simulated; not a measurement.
{"formula": "Ba2CuZnFe2F14", "space_group": "C2/c", "property": "relaxed structure and formation energy", "method": {"name": "r²SCAN+U (U = 2.5 eV on Fe)", "program": "dft", "known_error": "On oxides and halides with a U in our tests, it missed measured formation enthalpies by 0.03 eV per atom and volumes by 1% on average. Its competing phases and elements may have used any of our builds. Put on one zero, their energies agreed within 0.13 meV per atom in nine of ten, but about one magnetic run in fifty ended in another state."}, "notes": ["The hull is built from a list of measured and predicted phases of these elements, in the same method. Most of those were relaxed by a learned potential and then loosely by DFT, which in a few left the potential's cell as it was.", "The energies of the metals with a U, and of O₂, F₂ and Cl₂, each have a shift that is fitted to measured formation enthalpies.", "In our tests on fluorides of Cr and Co, the method favoured the metal's higher valence by about 0.2 eV per metal atom, which bears on the energy above the hull.", "A label such as F1 counts that element's sites, in the structure's order.", "r²SCAN+U can choose the wrong magnetic order, or give one to a crystal that really has none."], "caution": "Some of these results are doubtful; see the notes after them.", "structure": {"cell": {"a": 13.99, "b": 5.195, "c": 14.488, "beta": 91.27}, "sites": [["Ba", "8f", 0.1868, 0.4293, 0.12], ["Cu", "4a", 0, 0, 0], ["Zn", "4e", 0, 0.9434, 0.25], ["Fe", "8f", 0.1178, 0.4835, 0.3728], ["F", "8f", 0.0055, 0.3851, 0.6635], ["F", "8f", 0.0498, 0.0682, 0.121], ["F", "8f", 0.0758, 0.3076, 0.4842], ["F", "8f", 0.1099, 0.1899, 0.2896], ["F", "8f", 0.1364, 0.2148, 0.953], ["F", "8f", 0.1714, 0.3092, 0.7752], ["F", "8f", 0.2534, 0.0975, 0.5899]], "relaxed_in": "r²SCAN+U (U = 2.5 eV on Fe)", "before_relaxation": {"source": "a calculated one from the Materials Project", "space_group": "C2/c", "cell": {"a": 14.028, "b": 5.294, "c": 14.704, "beta": 91.59}, "sites": [["Ba", "8f", 0.1872, 0.4237, 0.1242], ["Cu", "4a", 0, 0, 0], ["Zn", "4e", 0, 0.9287, 0.25], ["Fe", "8f", 0.118, 0.4755, 0.3735], ["F", "8f", 0.0081, 0.3985, 0.6609], ["F", "8f", 0.0466, 0.0634, 0.1225], ["F", "8f", 0.0811, 0.299, 0.4852], ["F", "8f", 0.1129, 0.1897, 0.2883], ["F", "8f", 0.1384, 0.2289, 0.9564], ["F", "8f", 0.163, 0.3011, 0.7762], ["F", "8f", 0.2481, 0.1001, 0.598]]}}, "values": {"formation_energy_eV_per_atom": -3.002, "energy_above_hull_meV_per_atom": 19, "band_gap_eV": 1.68, "gap_is_direct": true, "least_direct_gap_eV": 1.68, "density_g_per_cm3": 4.93, "volume_Å3_per_atom": 13.16, "magnetic_order": "ferrimagnetic", "kind_of_order_is_decided_in_this_method": false, "net_moment_μB_per_formula_unit": 9.0, "dimensions_of_bonding": 3, "is_polar": false, "nearest_neighbours_Å": {"Cu–F": 1.91, "Fe–F": 1.92, "Zn–F": 2.07, "Ba–F": 2.64}, "neighbours": {"Ba": "10 F at 2.64 to 2.98 Å [2 more F at 3.29 to 3.39 Å]", "Cu": "6 F (2 at 1.91, 2 at 1.93 and 2 at 2.33 Å) [CuF₆ octahedron, uneven bonds, angles 84 to 96°]", "Zn": "6 F (2 at 2.07, 2 at 2.11 and 2 at 2.12 Å)", "Fe": "6 F at 1.92 to 1.96 Å [FeF₆ octahedron, angles 84 to 98°]", "F1 and F4": "1 Fe at 1.92 to 1.95 Å, 1 Zn at 2.07 to 2.12 Å (Fe–F–Zn 114 to 133°) and 1 Ba at 2.80 to 2.98 Å", "F2": "1 Cu at 1.91 Å, 1 Zn at 2.11 Å (Cu–F–Zn 130°) and 1 Ba at 2.68 Å", "F3": "1 Cu at 1.93 Å, 1 Fe at 1.96 Å (Cu–F–Fe 131°) and 1 Ba at 2.83 Å", "F5": "1 Fe at 1.96 Å, 1 Cu at 2.33 Å (Fe–F–Cu 117°) and 2 Ba at 2.74 and 2.81 Å", "F6 and F7": "1 Fe at 1.92 to 1.94 Å and 2 Ba at 2.64 to 2.93 Å"}, "shortest_distances_of_other_pairs_Å": {"Zn–Fe": 3.39, "Cu–Fe": 3.54, "Ba–Fe": 3.58, "Cu–Zn": 3.63, "Ba–Cu": 3.82}, "lowest_mixture_of_other_formulas": [{"formula": "BaZnFeF7", "space_group": "P2_1/c", "share_of_atoms": 0.5, "formation_energy_eV_per_atom": -3.137, "structure_is_from": "the Materials Project"}, {"formula": "BaFeF5", "space_group": "P2_1/c", "share_of_atoms": 0.35, "formation_energy_eV_per_atom": -3.359, "structure_is_from": "the Materials Project"}, {"formula": "CuF2", "space_group": "P2_1/c", "share_of_atoms": 0.15, "formation_energy_eV_per_atom": -1.847, "structure_is_from": "the Materials Project"}], "energy_above_that_mixture_meV_per_atom": 19}, "notes_on_the_results": {"notes": ["DFT reaches this structure both by itself and after a learned potential has taken the relaxation's first steps. No distortion of lower symmetry was looked for, except any that an order of spins or orbitals brings, so the crystal may be unstable against one.", "Through its 10 F, Ba shares a face with 1 Fe, edges with 1 Ba, 1 Cu, 1 Zn and 2 Fe, and corners with 4 Ba, 2 Cu, 1 Zn and 2 Fe. Through its 6 F, Cu shares edges with 2 Ba, and corners with 4 Ba, 2 Zn and 4 Fe. Through its 6 F, Zn shares edges with 2 Ba, and corners with 2 Ba, 2 Cu and 4 Fe. Through its 6 F, Fe shares a face with 1 Ba, edges with 2 Ba, and corners with 2 Ba, 2 Cu and 2 Zn.", "The formation energy is relative to bcc Ba, fcc Cu, hcp Zn, Fe's fitted energy and F₂'s fitted energy.", "No other structure of this formula was found to lie lower.", "The magnetic order is undecided, since the lowest states are too close to rank with confidence.", "Occupations of the d shells' natural orbitals, out of 1 for each spin, with U = 2.5 eV on Fe: Fe, majority 1.00, 0.99 × 4 and minority 0.21, 0.20, 0.08 × 2, 0.07.", "The band gap is direct, at the zone-boundary point k = (1, 0, 0). Both edges of the gap belong to the majority spin. Here k is in the reciprocal axes of the conventional cell.", "The crystal has moments on Cu, which has no U, and in our tests on such compounds the gap in r²SCAN+U was typically a third of HSE06's."]}, "run_times": {"relaxation_and_ground_state": ["The learned potential PET-OMat, first guess at the structure, which DFT may not use (40 atoms): 14 s on 4 vCPUs (AMD EPYC).", "r²SCAN+U single point, 28 runs (spin-polarised): from 12 s (40 atoms, 12 k-points, light settings) to 1.9 min (80 atoms, 40 k-points) on 16 vCPUs (AMD EPYC), summing to 13 min.", "r²SCAN+U single point (40 atoms, 12 k-points, light settings): 20 s on 4 vCPUs (Intel Xeon).", "r²SCAN+U relaxation, 4 runs (spin-polarised): from 26 s (40 atoms, 12 k-points, 5 steps) to 68 s (80 atoms, 12 k-points, 5 steps) on 16 vCPUs (AMD EPYC), summing to 2.8 min.", "r²SCAN+U single point with band energies, 2 runs (40 atoms, 80 k-points, spin-polarised): 47 s (bands at 18 k-points) and 1.7 min (bands at 53 k-points) on 16 vCPUs (AMD EPYC).", "Together these used 4.8 vCPU-hours."]}}